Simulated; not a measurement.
{"formula": "Y6PdCu5", "space_group": "Cmmm", "property": "plasma frequency and Fermi velocity", "method": {"name": "r²SCAN", "program": "The DFT code and BoltzTraP2 26.3.1", "known_error": "In our tests on 28 metals, its plasma frequencies missed the measured ones by 13% in the median and were mostly too high, most of all in the magnets Fe and FeSn, at 1.7 and 2.6 times the measured."}, "notes": ["BoltzTraP2 interpolated the bands from 2498 irreducible k-points. The sums over the Fermi surface are at 300 K, without spin–orbit coupling. The plasma frequency is Drude's, unscreened. All electrons are taken to have one mean free path λ, which isn't calculated. Correlations that make electrons heavier are left out."], "structure": {"cell": {"a": 4.906, "b": 14.72, "c": 6.946}, "sites": [["Y", "4k", 0, 0, 0.2507], ["Y", "8n", 0, 0.333, 0.2509], ["Pd", "2b", 0.5, 0, 0], ["Cu", "2c", 0.5, 0, 0.5], ["Cu", "4i", 0, 0.1695, 0], ["Cu", "4j", 0, 0.1649, 0.5]], "relaxed_in": "r²SCAN", "starting_structure": "a calculated one from the Alexandria database"}, "values": {"plasma_frequency_eV": 4.45, "rms_fermi_velocity_1e5_m_per_s": 5.26, "resistivity_times_mean_free_path_1e-16_ohm_m2": 13.8, "lowest_plasma_frequency_eV": 4.34, "highest_plasma_frequency_eV": 4.63, "resistivity_times_mean_free_path_along_best_axis_1e-16_ohm_m2": 12.7, "resistivity_times_mean_free_path_along_worst_axis_1e-16_ohm_m2": 14.5}, "ground_state": {"method": "r²SCAN", "program": "dft", "energy_above_hull_meV_per_atom": 26, "magnetic_order": "none"}, "notes_on_the_results": {"notes": ["The plasma frequency is 4.63 eV along a, 4.37 along b and 4.34 along c, with a root mean square of 4.45. On their own k-mesh, these sums have 0.57 states per eV and atom at the Fermi level.", "The resistivity times λ is 12.7 × 10⁻¹⁶ Ω m² along a, 14.3 along b and 14.5 along c, with a harmonic mean of 13.8."]}, "run_times": {"this_property": ["r²SCAN single point with band energies, 12 runs (12 atoms, 200 k-points): from 11 s (bands at 70 k-points) to 38 s (bands at 832 k-points) on 16 vCPUs (AMD EPYC), summing to 5.0 min.", "BoltzTraP2, band interpolation and Boltzmann transport, 5 runs (12 atoms, 9 bands): from 3 s (70 irreducible k-points) to 45 s (2,498 irreducible k-points) on 4 vCPUs (AMD EPYC), summing to 66 s.", "Together these used 85 vCPU-minutes."]}}